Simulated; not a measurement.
{"formula": "PbCrO4", "space_group": "Pnma", "property": "spin–orbit splittings at the band edges", "method": {"name": "r²SCAN with spin–orbit coupling", "program": "dft", "known_error": "In our tests on 11 semiconductors with no atom heavier than tellurium, r²SCAN's split-off energies were typically 5% under the measured ones (in Carrier and Wei, arXiv:cond-mat/0403409), while its gaps are usually too narrow, and its spin splittings have had only one test against measurement (Sakano et al., arXiv:1205.3005)."}, "notes": ["The bands, and so the gap, were made self-consistent with spin–orbit coupling, with no atom moved.", "The crystal has an inversion, which with time reversal keeps every level twofold, so no band's spins are split.", "Coordinates of k are in the reciprocal axes of the conventional cell.", "The remaining notes are on the crystal's structure and ground state.", "A real form can lie above another if it is made at high pressure or temperature. DFT can also misrank two forms, as r²SCAN puts rutile above anatase, and hcp Co above bcc.", "The gap in r²SCAN is typically 20 to 30% too narrow, by our tests."], "values": {"r²SCAN_gap_without_the_coupling_eV": 2.07, "r²SCAN_gap_with_the_coupling_eV": 1.98, "valence_top_at": "near k = (0, 0, 0.33)", "conduction_bottom_at": "Γ", "valence_spin_splitting_meV": 0, "valence_spin_splitting_coefficient_α_eV_Å": 0, "conduction_spin_splitting_meV": 0, "conduction_spin_splitting_coefficient_α_eV_Å": 0}, "measured": ["Measured on PbCrO4 (P21/c): band gap 2.3 eV."], "structure": {"cell": {"a": 8.337, "b": 5.706, "c": 7.412}, "sites": [["Pb", "4c", 0.2049, 0.25, 0.1951], ["Cr", "4c", 0.056, 0.25, 0.6766], ["O", "4c", 0.2003, 0.25, 0.5272], ["O", "4c", 0.3815, 0.25, 0.9207], ["O", "8d", 0.0721, 0.0089, 0.7997]], "relaxed_in": "r²SCAN", "starting_structure": "a calculated one from the Materials Project"}, "ground_state": {"method": "r²SCAN", "program": "dft", "energy_above_hull_meV_per_atom": 21, "magnetic_order": "none"}, "notes_on_the_results": {"notes": ["Without the coupling, neither edge is a threefold level that lies clear of the other bands, so no split-off energy is given.", "The remaining notes are on the crystal's structure and ground state.", "The crystal lies 21 meV per atom above another structure of this formula, a measured one (COD 9015975) in space group P2_1/c."]}, "run_times": {"this_property": ["r²SCAN+SOC single point with band energies (24 atoms, 24 k-points, with a search for the band edges over many further k-points): 22 s on 16 vCPUs (AMD EPYC)."]}}